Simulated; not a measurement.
{"property": "hyperfine couplings of a paramagnetic defect, as ESR and ENDOR would see them", "host": "wurtzite GaN", "formula": "GaN", "defect": "B on a site of Ga next to Li on a site of Ga", "symbol": "B_Ga–Li_Ga", "charge": -1, "spin_S": "1/2", "method": "Every coupling is calculated by DFT, and not measured, in the plane-wave PAW program VASP 6.6.1 (a patched build), with the tensors as in Szász, Hornos, Marsman and Gali (Phys. Rev. B 88, 075202). Each is under its method's name: the screened hybrid HSE06; DD-PBE0, an unscreened hybrid with a share of 1/ε∞ = 0.184 of exact exchange (with ε∞ from r²SCAN in our DFT code); the meta-GGA r²SCAN; or the GGA PBEsol. With less exact exchange a trapped carrier tends to spread further. The cell has 156 sites, on r²SCAN's lattice from our DFT code, with the Γ point alone, a cutoff of 435 eV and the PAW files B, Ga_d_GW, Li_sv_GW and N. The starting structure and the spin came from an earlier search over sites, shapes and spins, in r²SCAN and HSE06 in our DFT code. HSE06 relaxed it at that spin, aiming at forces under 0.05 eV/Å. Each method was then made self-consistent at that one structure and spin, from HSE06's orbitals. To show the one k-point's error, which is probably smaller in the hybrids, PBEsol was also run on a 2×2×2 Monkhorst–Pack mesh. The contact term includes VASP's perturbative term for the core's polarisation at B and N, which VASP finds with a GGA's potential in every method. It leaves out the frozen core's polarisation at Ga. The calculation is scalar-relativistic, with no spin–orbit coupling, and so has no g shift and no orbital term. It has no vibrations either. Nuclear spins, moments and abundances are from EasySpin's table, after Stone (IAEA INDC(NDS)-0658 and 0650).", "lab_check": "For nuclei other than transition-metal guests' own, the method passed its check against 73 measured couplings of 45 centres: HSE06's median error in a coupling's size was 7%, with 65 within 30%. DD-PBE0's was 7%, r²SCAN's 10% and PBEsol's 19%. HSE06's median error in 16 measured quadrupole couplings' sizes was 8%, and 58 of 71 centres had the point group of their source's model. Signs weren't checked, and many of the measured values were read from abstracts or from others' tables. Another 8 measured centres have no finished calculation.", "known_error": "In tests in HSE06 on a few centres, the largest coupling of the atom with the most spin changed by up to 7% in a cell twice as large (5 centres, in SiC, AlN, Si₃N₄ and HfO₂), by up to 3% with a higher cutoff and finer grids (9 centres), and by under 1% when relaxed further (10). In the first two of those tests, weaker couplings changed by up to 11% and 6%. All of those were at the Γ point. For five more centres in smaller cells of InGaZnO₄, In₂O₃ and ZnO, three of them at a mean-value point, the higher cutoff and finer grids changed none by over 4%. In narrower gaps the spin reaches further, and the errors are larger: for Se⁺ in Si, in PBEsol, 512 sites on a mesh changed the nearest Si's coupling by about 20%, and a weaker one by over a factor of two. Each PAW file was tested on a few small radicals or free ions, against all-electron X2C in PySCF in the same functional, with the coupling's operator by our own code. Each isotope below has VASP's error in a for the worst test with s-like spin, and for the worst with pure p or d spin, whose a comes from polarisation alone, where there was such a test. Those errors are percentages of the all-electron HSE06 value, and a positive one lies on the side away from zero. With p or d spin, much of r²SCAN's and PBEsol's difference from HSE06 in a is this error in the core's treatment, so b and the atoms' spins compare the functionals more fairly. The field gradients weren't tested in that way. Quadrupole couplings of B, Zn, Ga, Ge and In may be somewhat off. Searching 61 defects again, with three times the random moves, found a lower state at 7 of their 183 stable charges (4%).", "definitions": "Couplings are for H = S·A·I, with the state's whole spin S, and include the sign of the isotope's magnetic moment. The isotropic part a is the contact term. The axial part b is half of the dipolar principal value of largest size, so an axial tensor has a + 2b along its axis and a − b across it. At g = 2, 28.0 MHz splits a line by 1 mT. Vzz is the electric field gradient's principal value of largest size, and η is |Vxx − Vyy|/|Vzz|. In the methods other than HSE06, b and Vzz are from the principal values whose axes lie nearest to HSE06's. An atom's spin is the net spin, in electrons, of all the space that is nearer to it than to any other atom, so a vacancy's is shared among its neighbours. The parts by angular momentum are those within its PAW sphere, which misses much of a diffuse orbital and can take in some of a neighbour's. Places are in Å from the defect's middle. They and the axes are in the Cartesian frame of the primitive cell below. A small v is a vacancy.", "notes": ["The quadrupole coupling of Li may be somewhat too large. "], "structure_in_HSE06": {"in_words": "One B lies on a 4-fold site of Ga, with 4 N at 1.61 to 1.66 Å. One Li lies on a 4-fold site of Ga, with 3 N at 1.95 to 1.96 Å. Those two atoms are 3.45 Å apart.", "atoms_as_element_x_y_z_spin": ["B -0.90 -1.47 -0.02 -0.01", "Li 0.90 1.47 0.02 0.02", "N -1.09 0.00 -0.65 0.81", "N 0.47 -2.19 -0.58 0.00", "N -2.26 -2.22 -0.59 0.08", "N -0.88 -1.41 1.64 0.00", "N 2.36 0.42 -0.70 0.02", "N 0.71 3.29 -0.70 0.01", "N 0.72 1.37 1.98 0.02"]}, "spin_on_all_atoms_by_element": {"HSE06": {"B": -0.01, "Ga": 0.0, "Li": 0.02, "N": 1.0}, "DD-PBE0": {"B": -0.01, "Ga": 0.0, "Li": 0.02, "N": 1.0}, "r²SCAN": {"B": -0.01, "Ga": -0.01, "Li": 0.01, "N": 1.01}, "PBEsol": {"B": -0.01, "Ga": 0.01, "Li": 0.01, "N": 0.98}, "PBEsol on the mesh": {"B": -0.01, "Ga": 0.01, "Li": 0.02, "N": 0.98}}, "isotopes": {"¹¹B": {"I": "3/2", "γ/2π_MHz/T": 13.663, "Q_barn": 0.04059, "natural_abundance_percent": 80.1, "tests_on_radicals": {"with s-like spin": {"all_electron_a_in_HSE06_MHz": 375, "VASP's_error_percent": {"HSE06": 1, "r²SCAN": 2, "PBEsol": 4}}, "with pure p spin": {"all_electron_a_in_HSE06_MHz": -22.0, "VASP's_error_percent": {"HSE06": 99, "r²SCAN": -81, "PBEsol": 5}}, "VASP's_error_in_b_in_HSE06_percent": 2}}, "⁷Li": {"I": "3/2", "γ/2π_MHz/T": 16.548, "Q_barn": -0.04, "natural_abundance_percent": 92.41, "tests_on_radicals": {"with s-like spin": {"all_electron_a_in_HSE06_MHz": 385, "VASP's_error_percent": {"HSE06": -5, "r²SCAN": -7, "PBEsol": -4}}}}, "¹⁴N": {"I": "1", "γ/2π_MHz/T": 3.078, "Q_barn": 0.02044, "natural_abundance_percent": 99.632, "tests_on_radicals": {"with s-like spin": {"all_electron_a_in_HSE06_MHz": 127, "VASP's_error_percent": {"HSE06": 2, "r²SCAN": 13, "PBEsol": 5}}, "with pure p spin": {"all_electron_a_in_HSE06_MHz": 26.2, "VASP's_error_percent": {"HSE06": 6, "r²SCAN": 67, "PBEsol": 22}}, "VASP's_error_in_b_in_HSE06_percent": 3}}, "⁶⁹Ga": {"I": "3/2", "γ/2π_MHz/T": 10.248, "Q_barn": 0.171, "natural_abundance_percent": 60.108, "tests_on_radicals": {"with s-like spin": {"all_electron_a_in_HSE06_MHz": 1783, "VASP's_error_percent": {"HSE06": -1, "r²SCAN": -3, "PBEsol": 0}}, "with pure p spin": {"all_electron_a_in_HSE06_MHz": -310, "VASP's_error_percent": {"HSE06": 22, "r²SCAN": 31, "PBEsol": 5}}, "VASP's_error_in_b_in_HSE06_percent": -2}}}, "about_the_shells": "No symmetry was imposed on the runs. The approximate point group has those of the crystal's operations that keep the nearby atoms within 0.07 Å (0.2 Å in a flexible network, if its bonds match), and the main spins and their couplings within 15%, in HSE06 or on a mesh if one was run. Spins and tensors are averaged over it, since the supercell and its k-point often have less symmetry than the defect. Where they split like nuclei by more than that, the group found is too low. A shell is the nuclei of one element that lie about as far from the defect's middle and whose principal values match within about 5% of the largest, by symmetry or by chance. Its values are their mean, and its place, neighbours and axis are those of one of them. Only the defect's own atoms, those with the most spin and the most strongly coupled are given, and none that lies nearly as close to the defect's image in the next cell. The values are for one frozen structure, whose spin can be gathered on fewer atoms than ESR finds. A real centre that hops or tunnels between like distortions shows their average, and one on another of the host's sites may differ.", "approximate_point_group": "C1", "shells": [{"nucleus": "¹¹B", "count": 1, "role": "the defect's own", "place_Å": "-0.90 -1.47 -0.02", "from_the_nearest_atom_with_the_most_spin_Å": 1.61, "neighbours": "4 N at 1.61 to 1.66 Å", "spin_on_each_atom": {"HSE06": -0.012, "DD-PBE0": -0.011, "r²SCAN": -0.015, "PBEsol": -0.005, "PBEsol on the mesh": -0.005}, "spin_in_its_sphere_in_HSE06": {"s": -0.005, "p": -0.015}, "isotropic_a_MHz": {"HSE06": -22.2, "DD-PBE0": -20.9, "r²SCAN": -24.9, "PBEsol": -15.2, "PBEsol on the mesh": -15.2}, "core's_part_of_a_in_HSE06_MHz": 2.14, "axial_b_MHz": {"HSE06": 2.67, "DD-PBE0": 2.57, "r²SCAN": 2.36, "PBEsol": 1.93, "PBEsol on the mesh": 1.97}, "principal_values_in_HSE06_MHz": [-25.4, -24.3, -16.8], "axis_of_b_in_HSE06": "-0.14 0.91 -0.40", "quadrupole_coupling_eQVzz/h_MHz": {"HSE06": 0.23, "DD-PBE0": 0.23, "r²SCAN": 0.23, "PBEsol": 0.22, "PBEsol on the mesh": 0.22}, "η_in_HSE06": 0.84}, {"nucleus": "⁷Li", "count": 1, "role": "the defect's own", "place_Å": "0.90 1.47 0.02", "from_the_nearest_atom_with_the_most_spin_Å": 2.56, "neighbours": "3 N at 1.95 to 1.96 Å", "spin_on_each_atom": {"HSE06": 0.017, "DD-PBE0": 0.016, "r²SCAN": 0.014, "PBEsol": 0.015, "PBEsol on the mesh": 0.015}, "spin_in_its_sphere_in_HSE06": {"p": 0.001}, "isotropic_a_MHz": {"HSE06": -4.24, "DD-PBE0": -4.56, "PBEsol": -2.85, "PBEsol on the mesh": -2.64}, "axial_b_MHz": {"HSE06": 2.16, "DD-PBE0": 2.08, "r²SCAN": 1.96, "PBEsol": 1.5, "PBEsol on the mesh": 1.55}, "principal_values_in_HSE06_MHz": [-6.46, -6.36, 0.09], "axis_of_b_in_HSE06": "0.78 0.57 0.27", "quadrupole_coupling_eQVzz/h_MHz": {"HSE06": -0.41, "DD-PBE0": -0.4, "r²SCAN": -0.41, "PBEsol": -0.36, "PBEsol on the mesh": -0.36}, "η_in_HSE06": 0.03}, {"nucleus": "¹⁴N", "count": 1, "role": "the one with the most spin in HSE06", "place_Å": "-1.09 0.00 -0.65", "neighbours": "1 B at 1.61 Å and 2 Ga at 2.01 to 2.02 Å", "spin_on_each_atom": {"HSE06": 0.812, "DD-PBE0": 0.785, "r²SCAN": 0.766, "PBEsol": 0.615, "PBEsol on the mesh": 0.627}, "spin_in_its_sphere_in_HSE06": {"s": 0.022, "p": 0.536}, "isotropic_a_MHz": {"HSE06": 33.0, "DD-PBE0": 29.8, "r²SCAN": 56.1, "PBEsol": 20.1, "PBEsol on the mesh": 20.2}, "core's_part_of_a_in_HSE06_MHz": -38.7, "axial_b_MHz": {"HSE06": 37.9, "DD-PBE0": 37.0, "r²SCAN": 36.4, "PBEsol": 28.6, "PBEsol on the mesh": 29.2}, "principal_values_in_HSE06_MHz": [109, -5.45, -4.46], "axis_of_b_in_HSE06": "0.83 0.43 0.35", "quadrupole_coupling_eQVzz/h_MHz": {"HSE06": 3.96, "DD-PBE0": 3.77, "r²SCAN": 3.54, "PBEsol": 2.31, "PBEsol on the mesh": 2.41}, "η_in_HSE06": 0.32}, {"nucleus": "⁶⁹Ga", "count": 1, "place_Å": "-2.46 1.32 -0.01", "from_the_nearest_atom_with_the_most_spin_Å": 2.01, "neighbours": "4 N at 1.93 to 2.01 Å", "spin_on_each_atom": {"HSE06": -0.007, "DD-PBE0": -0.006, "r²SCAN": -0.008, "PBEsol": -0.004, "PBEsol on the mesh": -0.004}, "spin_in_its_sphere_in_HSE06": {"s": -0.005, "p": -0.011, "d": 0.007}, "isotropic_a_MHz": {"HSE06": -94.6, "DD-PBE0": -90.4, "r²SCAN": -96.4, "PBEsol": -77.2, "PBEsol on the mesh": -77.1}, "axial_b_MHz": {"HSE06": -1.17, "DD-PBE0": -0.97, "r²SCAN": -1.59, "PBEsol": -1.12, "PBEsol on the mesh": -1.07}, "principal_values_in_HSE06_MHz": [-96.9, -94.3, -92.5], "axis_of_b_in_HSE06": "0.80 -0.44 -0.40", "quadrupole_coupling_eQVzz/h_MHz": {"HSE06": 19.4, "DD-PBE0": 19.0, "r²SCAN": 18.1, "PBEsol": 16.3, "PBEsol on the mesh": 16.3}, "η_in_HSE06": 0.23}, {"nucleus": "⁶⁹Ga", "count": 1, "place_Å": "-0.86 0.39 -2.62", "from_the_nearest_atom_with_the_most_spin_Å": 2.02, "neighbours": "4 N at 1.92 to 2.02 Å", "spin_on_each_atom": {"HSE06": -0.005, "DD-PBE0": -0.005, "r²SCAN": -0.007, "PBEsol": -0.002, "PBEsol on the mesh": -0.002}, "spin_in_its_sphere_in_HSE06": {"s": -0.005, "p": -0.011, "d": 0.008}, "isotropic_a_MHz": {"HSE06": -87.8, "DD-PBE0": -84.0, "r²SCAN": -91.2, "PBEsol": -72.7, "PBEsol on the mesh": -72.6}, "axial_b_MHz": {"HSE06": -2.61, "DD-PBE0": -2.44, "r²SCAN": -2.84, "PBEsol": -2.22, "PBEsol on the mesh": -2.17}, "principal_values_in_HSE06_MHz": [-93.0, -87.7, -82.7], "quadrupole_coupling_eQVzz/h_MHz": {"HSE06": 20.3, "DD-PBE0": 19.7, "r²SCAN": 18.7, "PBEsol": 16.0, "PBEsol on the mesh": 16.3}, "η_in_HSE06": 0.59}, {"nucleus": "⁶⁹Ga", "count": 1, "place_Å": "-2.42 -4.13 -0.03", "from_the_nearest_atom_with_the_most_spin_Å": 4.38, "neighbours": "4 N at 1.93 to 2.00 Å", "spin_on_each_atom": {"HSE06": 0.011, "DD-PBE0": 0.012, "r²SCAN": 0.012, "PBEsol": 0.013, "PBEsol on the mesh": 0.013}, "spin_in_its_sphere_in_HSE06": {"s": 0.002, "p": 0.01, "d": 0.002}, "isotropic_a_MHz": {"HSE06": 28.3, "DD-PBE0": 27.8, "r²SCAN": 28.1, "PBEsol": 25.2, "PBEsol on the mesh": 31.4}, "axial_b_MHz": {"HSE06": 6.83, "DD-PBE0": 7.31, "r²SCAN": 7.63, "PBEsol": 8.06, "PBEsol on the mesh": 8.07}, "principal_values_in_HSE06_MHz": [42.0, 21.5, 21.5], "axis_of_b_in_HSE06": "0.00 0.95 -0.32", "quadrupole_coupling_eQVzz/h_MHz": {"HSE06": 9.32, "DD-PBE0": 9.47, "r²SCAN": 9.21, "PBEsol": 8.76, "PBEsol on the mesh": 8.9}, "η_in_HSE06": 0.68}, {"nucleus": "¹⁴N", "count": 1, "place_Å": "-2.26 -2.22 -0.59", "from_the_nearest_atom_with_the_most_spin_Å": 2.51, "neighbours": "1 B at 1.65 Å and 3 Ga at 2.00 to 2.01 Å", "spin_on_each_atom": {"HSE06": 0.075, "DD-PBE0": 0.079, "r²SCAN": 0.083, "PBEsol": 0.086, "PBEsol on the mesh": 0.084}, "spin_in_its_sphere_in_HSE06": {"s": 0.006, "p": 0.054}, "isotropic_a_MHz": {"HSE06": 15.7, "DD-PBE0": 15.0, "r²SCAN": 17.0, "PBEsol": 13.0, "PBEsol on the mesh": 13.0}, "core's_part_of_a_in_HSE06_MHz": -3.81, "axial_b_MHz": {"HSE06": 4.02, "DD-PBE0": 4.22, "r²SCAN": 4.41, "PBEsol": 4.42, "PBEsol on the mesh": 4.3}, "principal_values_in_HSE06_MHz": [23.7, 11.7, 11.7], "axis_of_b_in_HSE06": "0.40 0.91 -0.08", "quadrupole_coupling_eQVzz/h_MHz": {"HSE06": 0.88, "DD-PBE0": 0.89, "r²SCAN": 0.89, "PBEsol": 0.86, "PBEsol on the mesh": 0.82}, "η_in_HSE06": 0.36}, {"nucleus": "⁶⁹Ga", "count": 1, "place_Å": "-3.99 -1.39 -0.03", "from_the_nearest_atom_with_the_most_spin_Å": 3.27, "neighbours": "4 N at 1.94 to 2.00 Å", "spin_on_each_atom": {"HSE06": -0.002, "DD-PBE0": -0.002, "r²SCAN": -0.002, "PBEsol": -0.001, "PBEsol on the mesh": -0.001}, "spin_in_its_sphere_in_HSE06": {"s": -0.001, "p": -0.001}, "isotropic_a_MHz": {"HSE06": -9.82, "DD-PBE0": -9.79, "r²SCAN": -11.9, "PBEsol": -12.4, "PBEsol on the mesh": -12.5}, "axial_b_MHz": {"HSE06": 0.62, "DD-PBE0": 0.62, "r²SCAN": 0.66, "PBEsol": 0.51, "PBEsol on the mesh": 0.52}, "principal_values_in_HSE06_MHz": [-10.8, -10.1, -8.57], "axis_of_b_in_HSE06": "0.77 0.59 -0.23", "quadrupole_coupling_eQVzz/h_MHz": {"HSE06": 6.82, "DD-PBE0": 6.81, "r²SCAN": 6.65, "PBEsol": 6.54, "PBEsol on the mesh": 6.51}, "η_in_HSE06": 0.9}], "agreement_between_methods": {"about": "Each is against HSE06. The overlap is 1 − Σ|s − s′|/Σ(|s| + |s′|) over all atoms, and is 1 where their spins are the same. The counts and the mean are over the shells above that have a principal value of 5 MHz or more in HSE06, and the mean is of the changes' sizes, in the principal value whose axis lies nearest to that of HSE06's largest.", "DD-PBE0": {"overlap_of_the_atoms'_spins": 0.97, "shells_with_the_same_sign_of_a": "8 of 8", "same_strongest_shell": true, "mean_change_in_the_largest_principal_value_percent": 3}, "r²SCAN": {"overlap_of_the_atoms'_spins": 0.95, "shells_with_the_same_sign_of_a": "7 of 7", "same_strongest_shell": true, "mean_change_in_the_largest_principal_value_percent": 10}, "PBEsol": {"overlap_of_the_atoms'_spins": 0.81, "shells_with_the_same_sign_of_a": "8 of 8", "same_strongest_shell": false, "mean_change_in_the_largest_principal_value_percent": 19}}, "host_crystal": {"space_group": "P6_3mc", "primitive_cell_Å": ["3.1839 0.0000 0.0000", "-1.5920 2.7574 0.0000", "0.0000 0.0000 5.1846"], "supercell_matrix": [[3, -1, 1], [-2, -3, 2], [1, -2, -2]], "nearest_image_Å": 12.6}, "run_times": ["a rough start in PBEsol or PBEsol+U, an HSE06 relaxation, and the couplings in HSE06 and then in the three other methods, and in PBEsol on a mesh, in VASP (156 atoms): 5,344 s on 32 vCPUs (AMD EPYC)."]}